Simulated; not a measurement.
{"material": "amorphous As₂Se₃", "defect": "holes trapped by the film itself, singly and as a closed-shell pair", "method": "These results are calculated by density functional theory, in the hybrid HSE06 unless a key names another functional. The film is modelled by 6 periodic cells, with no surface, which were chosen from 10 for a low energy and a wide gap. First a learned NEP potential quenched them from the melt at about 0.5 K/ps under 0.3 GPa, and the learned PET-MAD-S 1.6 annealed those. r²SCAN then aged each by keeping whichever of over 100 local disturbances lowered it, and r²SCAN+rVV10 relaxed it to zero stress. Plain r²SCAN then relaxed its atoms once more. Each site is one cell, with the deepest trap that was found in it at each charge. A pair can lie elsewhere than a single carrier, or switch several bonds, so U needn't be one trap's. A plane-wave PAW code relaxed each charge at fixed volume and spin, first in r²SCAN (500 eV) from distorted starts and from the neighbouring charges' structures, and then in HSE06 (450 eV) from the best of those, at Γ. Spin–orbit coupling and zero-point motion are left out. Charged cells have Kumagai and Oba's correction, and vertical levels that of Gake et al., both in our own code, with the film's dielectric constants from perturbation theory in r²SCAN, at Γ in one to three of its cells.", "known_error": "The cell's size and the search weren't tested for this film. In oxides and nitrides each moved a site's level in HSE06 by about 0.2 eV, which is as large as many of these depths. A pair of carriers is seldom located here, and counts as trapped even where it isn't located.", "check_against_measurements": "Only one quantity was checked in a chalcogenide glass. In As₂Se₃, HSE06's U of a trapped electron or hole averaged −0.39 eV, with a standard deviation of 0.31 over 12 values, against −0.72 for native defects from photoconductivity. That has the right sign, but misses our bar of 0.3 eV, and the measured defects needn't be these.", "definitions": "A level is the Fermi level at which two relaxed charges are equal in energy, whatever barrier lies between them. A vertical level keeps the atoms of its first charge, and has no attraction between electron and hole. Each method's edges are its own highest filled and lowest empty levels of the same cell with nothing added. They can be tail states, and they and the film's own traps can lie on the miscoordinated atoms that a fast quench leaves. U is the level at which a charge gains an electron less that at which it loses one. A carrier counts as spread if under about half of it lies in a sphere of 15 atoms' volume. So small a cell can't hold a shallow, hydrogen-like state. A state with no unpaired electron is spin-restricted. Each method has its own state of each charge, which is the lowest that it found, except that one with a spread carrier has to be 0.7 eV lower to count. Charges that weren't tried can be lower, as the film itself can trap further carriers. A bond is any contact within 0.45 Å of the covalent radii's sum that no third atom bridges at over 80°. An atom's spin or share is that in its Voronoi cell.", "charges_tried": ["+2", "+1", "0"], "site": "3 of 6", "the_host_cells_atoms_by_number_of_bonds_in_r2scan": {"As": {"3": 41, "4": 1}, "Se": {"2": 62, "3": 1}}, "structure_before_relaxing_made_from_the_r2scan_host": {"lattice_angstrom": [[14.105, -0.175, -0.047], [-0.184, 14.649, 0.277], [-0.053, 0.267, 14.6]], "positions_angstrom": {"As1": [10.91, 11.55, 7.43], "As2": [0.63, 5.86, 11.73], "As3": [10.71, 12.59, 0.86], "As4": [12.35, 0.78, 1.46], "As5": [2.11, 1.91, 7.4], "As6": [1.85, 4.81, 4.97], "As7": [12.97, 7.83, 14.24], "As8": [10.08, 7.88, 12.1], "As9": [13.69, 4.07, 8.89], "As10": [6.56, 1.73, 5.12], "As11": [10.55, 12.79, 9.5], "As12": [3.8, 7.45, 6.81], "As13": [3.03, 4.74, 0.07], "As14": [4.22, 13.37, 4.23], "As15": [1.05, 1.31, 3.91], "As16": [8.97, 8.7, 8.72], "As17": [12.18, 4.47, 5.71], "As18": [4.71, 1.67, 1.41], "As19": [9.64, 3.88, 8.16], "As20": [7.75, 13.64, 3.2], "As21": [4.12, 5.01, 11.38], "As22": [4.57, 14.18, 7.45], "As23": [6.12, 7.98, 10.97], "As24": [10.87, 0.88, 6.82], "As25": [2.13, 10.64, 6.03], "As26": [3.71, 9.12, 13.18], "As27": [0.21, 12.95, 2.01], "As28": [3.1, 11.65, 0.41], "As29": [8.64, 2.11, 11.24], "As30": [2.81, 11.85, 9.57], "As31": [13.81, 12.64, 11.03], "As32": [6.98, 8.43, 3.08], "As33": [2.58, 0.63, 13.57], "As34": [9.68, 6.24, 0.84], "As35": [7.59, 5.15, 3.64], "As36": [7.73, 11.19, 14.47], "As37": [10.34, 1.55, 2.74], "As38": [7.54, 5.32, 12.11], "As39": [12.07, 7.44, 3.55], "As40": [13.17, 1.29, 12.27], "As41": [7.71, 13.49, 11.65], "As42": [13.02, 8.68, 6.66], "Se43": [3.14, 6.83, 4.57], "Se44": [6.28, 6.41, 1.98], "Se45": [5.24, 9.31, 6.14], "Se46": [6.63, 0.81, 10.87], "Se47": [10.31, 14.44, 4.58], "Se48": [0.16, 6.11, 0.96], "Se49": [3.9, 7.19, 10.38], "Se50": [9.03, 14.23, 8.29], "Se51": [14.06, 13.55, 4.25], "Se52": [1.15, 2.46, 13.04], "Se53": [2.05, 8.92, 7.69], "Se54": [1.86, 13.81, 10.66], "Se55": [11.74, 2.16, 14.03], "Se56": [12.13, 9.86, 8.58], "Se57": [9.4, 5.97, 10.71], "Se58": [1.7, 11.06, 2.29], "Se59": [11.12, 5.23, 3.67], "Se60": [8.81, 11.57, 2.13], "Se61": [5.39, 10.16, 11.74], "Se62": [2.4, 6.83, 1.11], "Se63": [1.91, 10.74, 13.21], "Se64": [6.08, 4.11, 5.23], "Se65": [1.68, 12.49, 7.55], "Se66": [4.03, 3.9, 2.08], "Se67": [12.78, 4.33, 11.1], "Se68": [10.91, 5.75, 7.34], "Se69": [5.92, 12.9, 5.86], "Se70": [12.65, 14.01, 9.43], "Se71": [2.63, 0.42, 1.43], "Se72": [10.99, 8.67, 5.33], "Se73": [8.94, 9.7, 10.93], "Se74": [13.95, 10.3, 5.18], "Se75": [11.54, 5.88, 14.08], "Se76": [5.54, 13.19, 2.22], "Se77": [8.39, 7.83, 13.81], "Se78": [5.05, 12.81, 9.37], "Se79": [13.31, 13.61, 13.22], "Se80": [1.1, 2.4, 9.5], "Se81": [6.58, 13.16, 13.8], "Se82": [12.44, 11.21, 1.76], "Se83": [8.31, 3.37, 13.3], "Se84": [10.45, 8.23, 1.91], "Se85": [6.27, 1.4, 7.51], "Se86": [9.75, 0.17, 12.11], "Se87": [13.83, 7.88, 12.0], "Se88": [4.54, 2.01, 13.55], "Se89": [6.21, 4.33, 10.34], "Se90": [8.6, 10.73, 7.52], "Se91": [4.65, 9.82, 0.67], "Se92": [4.98, 5.77, 13.52], "Se93": [2.99, 4.13, 6.95], "Se94": [11.26, 2.36, 9.02], "Se95": [9.46, 2.64, 6.03], "Se96": [7.58, 7.13, 5.01], "Se97": [14.1, 5.94, 5.85], "Se98": [13.55, 2.49, 2.65], "Se99": [0.1, 1.84, 6.09], "Se100": [6.61, 8.13, 8.64], "Se101": [4.86, 9.49, 3.85], "Se102": [9.99, 11.53, 13.54], "Se103": [4.27, 1.16, 4.37], "Se104": [8.49, 0.68, 1.37], "Se105": [1.05, 6.21, 9.42]}}, "gap_in_hse06_ev": 1.77, "gap_in_r2scan_ev": 1.26, "levels": [{"charges": "+2/+1", "above_valence_edge_in_hse06_ev": 0.94, "below_conduction_edge_in_hse06_ev": 0.83, "above_valence_edge_in_r2scan_ev": 0.51}, {"charges": "+1/0", "above_valence_edge_in_hse06_ev": 0.09, "below_conduction_edge_in_hse06_ev": 1.68, "above_valence_edge_in_r2scan_ev": -0.01}, {"charges": "+2/0", "above_valence_edge_in_hse06_ev": 0.52, "below_conduction_edge_in_hse06_ev": 1.25, "above_valence_edge_in_r2scan_ev": 0.25}], "vertical_levels": [{"from_charge": "+1", "to_charge": "+2", "above_valence_edge_in_hse06_ev": 0.1, "below_conduction_edge_in_hse06_ev": 1.67}, {"from_charge": "+1", "to_charge": "0", "above_valence_edge_in_hse06_ev": 1.34, "below_conduction_edge_in_hse06_ev": 0.43}], "u_by_charge_in_hse06_ev": {"+1": -0.85}, "states_in_hse06": [{"charge": "+2", "unpaired_electrons": 0, "carriers": "paired, and not located", "lowest_of_the_charges_tried_at_fermi_levels": "below 0.52 eV", "correction_included_in_hse06_ev": 0.31, "new_bonds_between_anions": ["Se49–Se105 at 2.36 Å"], "unpaired_electrons_tried_in_either_method": [0], "starts": {"HSE06": 2, "r²SCAN": 14}, "largest_force_ev_per_angstrom": 0.029, "relaxed_positions_of_atoms_that_moved_over_0.15_angstrom": {"As2": [0.83, 6.04, 11.92], "As3": [10.83, 12.6, 0.74], "As4": [12.48, 0.73, 1.51], "As5": [2.13, 2.06, 7.37], "As6": [1.72, 4.9, 4.92], "As8": [9.85, 7.87, 12.1], "As9": [13.52, 3.99, 8.91], "As12": [3.65, 7.6, 6.67], "As13": [2.94, 4.61, 0.12], "As16": [8.66, 8.87, 8.75], "As19": [9.79, 3.86, 8.2], "As21": [4.07, 4.47, 11.52], "As23": [6.12, 8.14, 10.99], "As24": [10.97, 0.87, 6.57], "As25": [1.93, 10.78, 5.93], "As26": [3.25, 8.92, 13.17], "As30": [2.67, 11.93, 9.43], "As35": [7.64, 5.17, 3.84], "As37": [10.51, 1.5, 2.83], "As38": [7.46, 5.19, 12.21], "As42": [12.88, 8.73, 6.7], "Se43": [3.02, 6.9, 4.46], "Se44": [6.53, 6.37, 2.01], "Se45": [5.06, 9.45, 5.96], "Se47": [10.42, 14.36, 4.69], "Se48": [-0.02, 5.99, 0.72], "Se49": [3.87, 6.19, 9.84], "Se50": [9.17, 14.49, 8.3], "Se53": [1.94, 9.07, 7.59], "Se56": [11.88, 9.87, 8.61], "Se57": [9.15, 6.03, 10.7], "Se60": [8.97, 11.62, 2.12], "Se61": [4.59, 9.9, 11.39], "Se62": [2.19, 6.65, 1.17], "Se63": [1.7, 10.74, 13.29], "Se65": [1.6, 12.66, 7.44], "Se67": [13.03, 4.54, 11.19], "Se73": [8.21, 9.57, 11.1], "Se74": [13.71, 10.41, 5.25], "Se75": [11.38, 6.11, 13.76], "Se77": [8.26, 7.78, 13.89], "Se78": [4.91, 12.9, 9.34], "Se87": [13.92, 8.01, 12.0], "Se89": [6.22, 4.17, 10.41], "Se90": [8.42, 10.91, 7.61], "Se91": [4.51, 9.59, 0.48], "Se92": [4.75, 5.77, 13.43], "Se93": [2.88, 4.31, 6.9], "Se94": [11.57, 2.52, 9.12], "Se96": [7.38, 7.14, 5.18], "Se97": [14.03, 6.07, 5.8], "Se100": [6.32, 8.28, 8.61], "Se101": [4.85, 9.42, 3.66], "Se104": [8.65, 0.68, 1.46], "Se105": [1.53, 6.5, 9.68]}}, {"charge": "+1", "unpaired_electrons": 1, "carriers": "bound", "correction_included_in_hse06_ev": 0.16, "new_bonds_between_anions": ["Se49–Se105 at 2.36 Å"], "atoms_with_most_spin": [{"atom": "As36", "spin": 0.58, "bonds": "Se at 2.36, Se at 2.40 Å"}], "other_minima": [{"uncorrected_energy_over_this_in_hse06_ev": 0.07, "unpaired_electrons": 1}], "unpaired_electrons_tried_in_either_method": [1], "starts": {"HSE06": 8, "r²SCAN": 8}, "largest_force_ev_per_angstrom": 0.032, "relaxed_positions_of_atoms_that_moved_over_0.15_angstrom": {"As2": [0.83, 6.04, 11.92], "As3": [10.63, 12.53, 1.04], "As4": [12.47, 0.68, 1.49], "As5": [2.11, 2.06, 7.35], "As6": [1.73, 4.9, 4.91], "As8": [9.87, 7.94, 12.16], "As9": [13.51, 3.99, 8.91], "As12": [3.68, 7.57, 6.68], "As13": [2.96, 4.57, 0.13], "As16": [8.71, 8.87, 8.78], "As19": [9.79, 3.88, 8.23], "As21": [4.11, 4.47, 11.5], "As23": [6.19, 8.21, 11.03], "As24": [10.96, 0.91, 6.56], "As25": [1.97, 10.75, 5.94], "As26": [3.26, 8.95, 13.15], "As30": [2.71, 11.96, 9.44], "As35": [7.65, 5.15, 3.81], "As36": [7.63, 11.06, 14.27], "As37": [10.48, 1.47, 2.78], "As38": [7.47, 5.25, 12.23], "Se43": [3.03, 6.89, 4.47], "Se44": [6.52, 6.37, 2.0], "Se45": [5.09, 9.42, 5.98], "Se47": [10.41, 14.39, 4.71], "Se48": [-0.01, 5.97, 0.73], "Se49": [3.86, 6.19, 9.85], "Se50": [9.18, 14.5, 8.31], "Se53": [1.98, 9.05, 7.61], "Se56": [11.91, 9.9, 8.63], "Se57": [9.19, 6.1, 10.75], "Se60": [9.05, 11.6, 2.58], "Se61": [4.59, 9.93, 11.37], "Se62": [2.21, 6.6, 1.19], "Se63": [1.72, 10.78, 13.27], "Se65": [1.63, 12.64, 7.42], "Se67": [13.03, 4.55, 11.2], "Se73": [8.25, 9.65, 11.12], "Se74": [13.75, 10.38, 5.26], "Se75": [11.41, 6.14, 13.76], "Se77": [8.29, 7.79, 13.95], "Se78": [4.93, 12.94, 9.34], "Se81": [6.47, 13.01, 13.64], "Se82": [12.51, 11.14, 1.65], "Se87": [13.94, 8.03, 12.02], "Se90": [8.44, 10.9, 7.6], "Se91": [4.51, 9.59, 0.48], "Se92": [4.75, 5.77, 13.43], "Se93": [2.89, 4.3, 6.89], "Se94": [11.55, 2.54, 9.15], "Se96": [7.43, 7.12, 5.16], "Se100": [6.37, 8.26, 8.64], "Se101": [4.89, 9.42, 3.68], "Se104": [8.65, 0.57, 1.46], "Se105": [1.52, 6.47, 9.68]}}, {"charge": "0", "unpaired_electrons": 0, "lowest_of_the_charges_tried_at_fermi_levels": "above 0.52 eV", "other_minima": [{"uncorrected_energy_over_this_in_hse06_ev": 0.85, "unpaired_electrons": 0}], "unpaired_electrons_tried_in_either_method": [0], "starts": {"HSE06": 2, "r²SCAN": 5}, "largest_force_ev_per_angstrom": 0.019, "relaxed_positions_of_atoms_that_moved_over_0.15_angstrom": {"As7": [12.98, 7.88, 14.08], "As9": [13.87, 4.04, 8.91], "As14": [4.12, 13.47, 4.15], "As18": [4.61, 1.8, 1.42], "As21": [4.2, 5.19, 11.48], "As23": [6.26, 8.11, 11.08], "As26": [3.98, 9.15, 13.38], "As29": [8.53, 1.97, 10.83], "As32": [7.07, 8.33, 3.26], "As35": [7.68, 5.07, 3.87], "As38": [7.67, 5.28, 12.03], "As41": [7.54, 13.44, 11.64], "Se44": [6.55, 6.31, 2.09], "Se46": [6.45, 0.74, 10.84], "Se48": [0.21, 6.22, 0.83], "Se49": [3.99, 7.43, 10.61], "Se57": [9.39, 6.14, 10.6], "Se61": [5.64, 10.26, 11.97], "Se62": [2.44, 6.95, 1.0], "Se63": [2.05, 10.58, 13.22], "Se66": [3.86, 4.0, 2.08], "Se69": [5.76, 12.85, 5.78], "Se76": [5.51, 13.38, 2.19], "Se78": [5.0, 12.66, 9.27], "Se81": [6.58, 13.31, 13.85], "Se83": [8.59, 3.24, 12.86], "Se85": [6.23, 1.26, 7.5], "Se86": [9.68, 0.1, 11.8], "Se88": [4.43, 2.14, 13.57], "Se89": [6.2, 4.49, 10.31], "Se90": [8.62, 10.88, 7.57], "Se91": [4.72, 10.06, 0.82], "Se92": [5.15, 5.74, 13.63], "Se96": [7.48, 7.04, 5.23], "Se100": [6.53, 8.46, 8.76], "Se101": [4.88, 9.32, 3.85], "Se105": [1.36, 6.01, 9.55]}}], "converged_relaxations_on_16_vcpus": {"HSE06": {"count": 12, "median_seconds": 718, "longest_seconds": 1130}, "r²SCAN": {"count": 27, "median_seconds": 105, "longest_seconds": 216}}}